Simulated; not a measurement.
{"formula": "CrHPO3·2H2O", "space_group": "P2_12_12_1", "property": "relaxed structure and formation energy", "method": {"name": "r²SCAN+U (U = 1 eV on Cr)", "program": "dft", "known_error": "On oxides and halides with a U in our tests, it missed measured formation enthalpies by 0.03 eV per atom and volumes by 1% on average. Its competing phases and elements may have used any of our builds. Put on one zero, their energies agreed within 0.13 meV per atom in nine of ten, but about one magnetic run in fifty ended in another state."}, "notes": ["The hull is built from a list of measured and predicted phases of these elements, in the same method. Most of those were relaxed by a learned potential and then loosely by DFT, which in a few left the potential's cell as it was.", "The energies of the metals with a U, and of O₂, F₂ and Cl₂, each have a shift that is fitted to measured formation enthalpies.", "The formation energy leaves out zero-point energy, which matters with so much hydrogen.", "A label such as H1 counts that element's sites, in the structure's order.", "The formation energy is relative to Cr's fitted energy, H₂ molecules, black P (measured enthalpies usually start from red P or else from white P, which lies higher) and O₂'s fitted energy.", "Our list of phases has no other structure of this formula, so none was compared.", "In our tests on oxides, the gap in r²SCAN with a U missed measured ones by 0.5 eV on average, and was about as often too wide as too narrow.", "r²SCAN+U can choose the wrong magnetic order, or give one to a crystal that really has none."], "caution": "Some of these results are doubtful; see the notes after them.", "values": {"formation_energy_eV_per_atom": -1.48, "energy_above_hull_meV_per_atom": 49, "band_gap_eV": 2.67, "gap_is_direct": true, "least_direct_gap_eV": 2.67, "density_g_per_cm3": 2.4, "volume_Å3_per_atom": 9.7, "magnetic_order": "antiferromagnetic", "kind_of_order_is_decided_in_this_method": true, "net_moment_μB_per_formula_unit": 0.0, "dimensions_of_bonding": 3, "is_polar": false, "nearest_neighbours_Å": {"H–O": 0.97, "H–P": 1.4, "P–O": 1.53, "Cr–O": 2.02}, "neighbours": {"Cr": "5 O (4 at 2.02 to 2.07 and 1 at 2.37 Å) [CrO₅ square pyramid]", "H1 and H2": "1 O at 0.97 to 0.98 Å, facing 1 O at 1.76 to 1.98 Å (O–H···O 157 to 172°)", "H3 and H5": "1 O at 0.99 to 1.00 Å, facing 1 O at 1.63 to 1.71 Å (O–H···O 169 to 175°)", "H4": "1 P at 1.40 Å", "P": "1 H at 1.40 Å and 3 O at 1.53 Å", "O1, O2 and O5": "1 P at 1.53 Å and 1 Cr at 2.02 to 2.04 Å (P–O–Cr 127 to 133°)", "O3": "2 H at 0.97 and 0.98 Å (103° apart) and 1 Cr at 2.37 Å", "O4": "2 H at 0.99 and 1.00 Å (107° apart) and 1 Cr at 2.07 Å"}, "lowest_mixture_of_other_formulas": [{"formula": "CrPO4·H2O", "space_group": "C2/c", "share_of_atoms": 0.75, "formation_energy_eV_per_atom": -2.039, "structure_is_by_analogy": true}, {"formula": "H2", "share_of_atoms": 0.25}], "energy_above_that_mixture_meV_per_atom": 49}, "structure": {"cell": {"a": 6.755, "b": 7.501, "c": 9.19}, "sites": [["Cr", "4a", 0.2272, 0.034, 0.0934], ["H", "4a", 0.0229, 0.448, 0.1561], ["H", "4a", 0.0709, 0.6455, 0.1784], ["H", "4a", 0.1209, 0.3207, 0.9375], ["H", "4a", 0.1309, 0.6944, 0.8883], ["H", "4a", 0.1926, 0.6228, 0.5341], ["P", "4a", 0.016, 0.3173, 0.6489], ["O", "4a", 0.0048, 0.4699, 0.5382], ["O", "4a", 0.0245, 0.8816, 0.6955], ["O", "4a", 0.0356, 0.0578, 0.3081], ["O", "4a", 0.191, 0.2967, 0.0308], ["O", "4a", 0.217, 0.2237, 0.644]], "relaxed_in": "r²SCAN+U (U = 1 eV on Cr)", "before_relaxation": {"source": "a calculated one from the Materials Project", "space_group": "P2_12_12_1", "cell": {"a": 6.823, "b": 7.634, "c": 9.328}, "sites": [["Cr", "4a", 0.2259, 0.0326, 0.0945], ["H", "4a", 0.0272, 0.4441, 0.1557], ["H", "4a", 0.0749, 0.6407, 0.1794], ["H", "4a", 0.1225, 0.3208, 0.937], ["H", "4a", 0.1287, 0.7005, 0.886], ["H", "4a", 0.1913, 0.6231, 0.5345], ["P", "4a", 0.0188, 0.3211, 0.6503], ["O", "4a", 0.0064, 0.4727, 0.5407], ["O", "4a", 0.0198, 0.884, 0.6946], ["O", "4a", 0.0316, 0.0528, 0.3073], ["O", "4a", 0.1923, 0.2963, 0.0303], ["O", "4a", 0.219, 0.2276, 0.6432]]}}, "notes_on_the_results": {"notes": ["DFT reaches this structure both by itself and after a learned potential has taken the relaxation's first steps. No distortion of lower symmetry was looked for, except any that an order of spins or orbitals brings, so the crystal may be unstable against one.", "Through its 5 O, Cr shares corners with 3 P. Through its 3 O, P shares corners with 3 Cr.", "The relaxed crystal is itself among the listed phases, one from the Materials Project, and the Materials Project or the COD lists a sample in its space group.", "Occupations of the d shells' natural orbitals, out of 1 for each spin, with U = 1 eV on Cr: Cr, majority 0.99 × 2, 0.98, 0.95, 0.21 and minority 0.15, 0.07, 0.05, 0.03 × 2.", "The electrons with a U may settle in several states, and this is the lowest that a search found in this cell.", "The band gap is direct, at Γ. The valence bands are as high at the zone-boundary point k = (0, 0, 0.5), to within 0.01 eV. Here k is in the reciprocal axes of the conventional cell."]}, "run_times": {"relaxation_and_ground_state": ["The learned potential PET-OMat, first guess at the structure, which DFT may not use (48 atoms): 16 s on 4 vCPUs (AMD EPYC).", "r²SCAN+U single point, 23 runs (spin-polarised): from 13 s (48 atoms, 24 k-points, light settings) to 92 s (48 atoms, 96 k-points) on 16 vCPUs (AMD EPYC), summing to 11 min.", "r²SCAN+U search for the lowest filling of the orbitals, 3 runs (48 atoms, 8 k-points, spin-polarised, light settings): 36 to 74 s each on 4 vCPUs (AMD EPYC), summing to 2.9 min.", "r²SCAN+U relaxation, 2 runs (48 atoms, spin-polarised, 7 steps): 34 s (24 k-points) and 50 s (3×3×3 k-mesh) on 16 vCPUs (AMD EPYC).", "r²SCAN+U single point with band energies, 2 runs (48 atoms, 96 k-points, spin-polarised): 72 s (bands at 30 k-points) and 95 s (bands at 74 k-points) on 16 vCPUs (AMD EPYC).", "Together these used 4.2 vCPU-hours."]}}